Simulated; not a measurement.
{"material": "PtAl₂ on CdS(10-10)", "family": "metallic compounds on III–V and II–VI semiconductors", "design": {"semiconductor": "CdS", "face": "(10-10)", "contact": "PtAl2"}, "name": "PtAl₂ on CdS(10-10)", "semiconductor": "CdS", "semiconductor_face": "(10-10)", "contact": "PtAl2", "contact_structure": "relaxed from COD 9009032", "contact_space_group": "Fm-3m", "spin": "none, so any magnetic order is left out", "terminating_element": null, "segregated_element": null, "method": "Periodic cells of alternating semiconductor and contact, each with two interfaces and its own orientation of the contact, which takes the strain. The learned potential PET-MAD chose each cell's endings and arrangement. Our DFT code then relaxed all but the semiconductor's middle in r²SCAN (PAW, 480 eV). A barrier joins r²SCAN's Fermi level to the bulk's HSE06 band edges through the electrostatic potential in that middle, with spin–orbit coupling in the valence edge. It and the interface energy are means of the cell's two interfaces. The interface energy is against the bulk semiconductor and the strained contact, whose strain energy is the learned potential's, at the chemical potentials given, which are in the middle of any range that is left free, and against the pure element for any added atoms. That with no reservoir has each cell at the potentials that favour it least, of those that the two crystals allow. A relaxation has settled once its forces are under 0.12 eV/Å and the next step promises under 0.03 eV, or once they are under 0.35 eV/Å and two steps have gained under 0.03 eV.", "check_against_measurements": {"summary": "This method failed its comparison with measurements on such contacts. Against 47 published barriers of cleanly laid contacts on III–V crystals, nearly all pure metals and two on an antimony-covered face, it was 0.30 eV off (root mean square), and 0.19 eV too low on average. The difference between two contacts on one crystal was 0.22 eV off, which is worse than the 0.17 eV of predicting none, though the difference between two semiconductors under one metal did beat that. These compounds, the ordered alloys and interface energies are unchecked. So these values are this method's, and aren't known to be a real contact's.", "properties": {}}, "notes": ["with one cell, the barrier is that of the arrangement found, and another search could give a different one", "every interface is clean and at 0 K; the search lets the outer 3 to 4 Å of each crystal mix, which for a reactive metal can take up most or all of the contact, as that may be only 11 Å thick", "the search is short and can miss the lowest arrangement, and the barriers have no image lowering or band bending", "the k-mesh is shifted to leave out the zone's centre, so states at a band's very edge aren't sampled; a negative barrier means that the Fermi level lies in the band, and its size is rough", "VASP supplied the band edges' small steps from the k-mesh to the true extrema, and the spin–orbit shift", "the comparison with measurements above has no II–VI crystal; in a separate one, electron barriers on ZnS, ZnTe and CdTe were nearly 0.4 eV too low"], "caution": "Some of these results are doubtful; see the notes after them.", "electron_barrier_eV": 0.03, "hole_barrier_eV": 2.13, "hse06_band_gap_eV": 2.16, "interface_energy_J_per_m2": 0.59, "interface_energy_with_no_reservoir_J_per_m2": 1.15, "values_are": "means over the cells", "cells_without_a_result": 0, "barrier_standard_error_eV": 0.26, "barrier_standard_error_is": "from the difference between a cell's two interfaces", "chemical_potentials_against_the_elements_eV": {"Cd": -0.81, "S": -0.81, "Pt": -1.45, "Al": -0.73}, "cells": [{"contact_face": "(111)", "contact_strains_percent": [-0.1, -6.3], "area_angstrom2": 56.5, "formula": "Al33Cd27Pt16S31", "electron_barrier_eV": 0.03, "hole_barrier_eV": 2.13, "interface_energy_J_per_m2": 0.59, "rough_electron_barriers_at_the_semiconductors_upper_and_lower_faces_from_the_field_in_its_middle_eV": [-0.23, 0.3], "k_mesh": [4, 4, 1], "largest_force_eV_per_angstrom": 0.096, "relaxation_settled": true, "thickest_mixed_layer_angstrom": 0.0, "contact_atoms": 49, "contact_atoms_over_3.6_angstrom_from_the_semiconductors": 35, "structure_from_the_learned_potential": {"lattice_angstrom": [[4.17, 6.778, 0.0], [-4.17, 6.778, 0.0], [-0.399, -1.09, 40.658]], "species": ["Al", "Al", "Al", "Al", "Pt", "Pt", "Pt", "Pt", "Al", "Al", "Al", "Al", "S", "S", "S", "S", "Cd", "S", "Cd", "Cd", "S", "S", "Cd", "S", "S", "Cd", "Cd", "Cd", "S", "Cd", "S", "Cd", "S", "Cd", "S", "Cd", "S", "Cd", "S", "Cd", "S", "Cd", "S", "Cd", "S", "Cd", "S", "Cd", "S", "Cd", "S", "Cd", "S", "Cd", "S", "Cd", "S", "Cd", "S", "S", "S", "Cd", "Cd", "Cd", "Cd", "S", "S", "S", "S", "Al", "Cd", "Al", "Al", "Al", "Al", "Pt", "Pt", "Pt", "Pt", "Al", "Al", "Al", "Al", "Al", "Al", "Al", "Al", "Pt", "Pt", "Pt", "Pt", "Al", "Al", "Al", "Al", "Al", "Al", "Al", "Al", "Pt", "Pt", "Pt", "Pt", "Al", "Al", "Al", "Al"], "cartesian_positions_angstrom": [[2.435, 9.161, -16.754], [-1.642, 9.174, -16.716], [0.413, 5.719, -16.635], [0.35, 12.476, -16.541], [0.429, 8.051, -15.761], [0.441, 1.443, -15.726], [-1.583, 4.619, -15.706], [2.381, 4.566, -15.447], [2.521, 6.961, -14.918], [-1.78, 7.044, -14.79], [0.334, 3.713, -14.091], [-0.298, 10.722, -13.574], [-2.378, 5.14, -13.502], [-0.314, 8.286, -13.402], [-0.478, 1.446, -13.366], [0.197, 4.261, -11.681], [0.147, 6.788, -11.33], [-0.14, 11.021, -11.268], [-4.095, 6.783, -11.268], [-1.964, 3.49, -10.43], [2.156, 7.715, -10.146], [-1.997, 7.538, -10.141], [1.983, 3.281, -10.126], [-2.072, 4.187, -7.93], [2.05, 4.242, -7.801], [2.077, 6.802, -7.766], [-2.071, 6.724, -7.72], [-0.037, 3.393, -6.603], [0.008, 0.835, -6.61], [0.011, 10.206, -6.636], [0.0, 7.645, -6.599], [0.0, 0.003, -4.214], [0.0, 11.004, -4.214], [0.0, 6.781, -4.214], [0.0, 4.226, -4.214], [2.085, 3.392, -3.01], [-2.085, 7.615, -3.01], [-2.085, 3.392, -3.01], [2.085, 7.615, -3.01], [-2.085, 6.781, -0.602], [-2.085, 4.226, -0.602], [2.085, 6.781, -0.602], [2.085, 4.226, -0.602], [0.0, 10.169, 0.602], [0.0, 7.615, 0.602], [0.0, 3.392, 0.602], [0.0, 0.837, 0.602], [0.0, 6.781, 3.01], [0.0, 4.226, 3.01], [0.0, 0.003, 3.01], [0.0, 11.004, 3.01], [-2.085, 3.392, 4.214], [2.085, 7.615, 4.214], [2.085, 3.392, 4.214], [-2.085, 7.615, 4.214], [2.084, 6.712, 6.556], [2.086, 4.165, 6.702], [-2.085, 6.77, 6.572], [-2.085, 4.214, 6.639], [-0.014, 0.794, 7.761], [0.014, 7.575, 7.761], [-0.036, 3.336, 7.824], [0.038, 10.116, 7.829], [-0.046, 6.742, 10.132], [-4.128, 6.747, 10.135], [-0.192, 4.188, 10.318], [0.185, 10.97, 10.324], [2.082, 7.853, 11.083], [-2.085, 7.768, 11.151], [-2.087, 3.41, 11.546], [2.079, 3.577, 11.562], [2.086, 7.819, 13.434], [-2.083, 7.841, 13.461], [-0.023, 11.396, 13.57], [0.028, 4.623, 13.579], [-2.082, 3.468, 14.057], [2.088, 3.459, 14.268], [-0.002, 0.079, 14.447], [0.004, 6.861, 14.453], [-0.024, 2.407, 15.255], [0.031, 9.19, 15.262], [-2.083, 5.739, 15.317], [2.085, 5.766, 15.356], [2.09, 3.433, 16.86], [-0.006, 6.844, 16.981], [0.008, 0.055, 16.973], [-2.078, 3.44, 16.823], [-0.001, 2.394, 17.832], [-2.088, 5.725, 17.896], [2.09, 5.734, 17.909], [0.015, 9.188, 17.845], [0.001, 11.472, 18.898], [2.089, 8.085, 18.801], [-2.074, 8.081, 18.806], [-0.001, 4.684, 18.861], [0.013, 2.345, 20.426], [-2.096, 5.748, 20.494], [2.09, 5.736, 20.492], [0.01, 9.146, 20.446], [2.094, 8.07, 21.37], [-0.014, 11.444, 21.51], [0.002, 4.654, 21.433], [-2.071, 8.085, 21.397], [2.067, 3.606, 22.475], [0.011, 6.974, 22.362], [0.019, 0.229, 22.406], [-2.081, 3.604, 22.419]]}, "structure_relaxed_in_r2scan": {"lattice_angstrom": [[4.17, 6.778, 0.0], [-4.17, 6.778, 0.0], [-0.416, -1.094, 40.616]], "species": ["Al", "Al", "Al", "Al", "Pt", "Pt", "Pt", "Pt", "Al", "Al", "Al", "Al", "S", "S", "S", "S", "Cd", "S", "Cd", "Cd", "S", "S", "Cd", "S", "S", "Cd", "Cd", "Cd", "S", "Cd", "S", "Cd", "S", "Cd", "S", "Cd", "S", "Cd", "S", "Cd", "S", "Cd", "S", "Cd", "S", "Cd", "S", "Cd", "S", "Cd", "S", "Cd", "S", "Cd", "S", "Cd", "S", "Cd", "S", "S", "S", "Cd", "Cd", "Cd", "Cd", "S", "S", "S", "S", "Al", "Cd", "Al", "Al", "Al", "Al", "Pt", "Pt", "Pt", "Pt", "Al", "Al", "Al", "Al", "Al", "Al", "Al", "Al", "Pt", "Pt", "Pt", "Pt", "Al", "Al", "Al", "Al", "Al", "Al", "Al", "Al", "Pt", "Pt", "Pt", "Pt", "Al", "Al", "Al", "Al"], "cartesian_positions_angstrom": [[2.445, 9.16, -16.727], [-1.613, 9.177, -16.695], [0.43, 5.739, -16.652], [0.369, 12.454, -16.531], [0.439, 8.032, -15.781], [0.454, 1.438, -15.724], [-1.549, 4.645, -15.743], [2.379, 4.597, -15.467], [2.534, 6.988, -14.935], [-1.755, 7.044, -14.807], [0.337, 3.657, -14.13], [-0.304, 10.712, -13.606], [-2.383, 5.128, -13.509], [-0.338, 8.301, -13.372], [-0.552, 1.461, -13.32], [0.194, 4.272, -11.686], [0.155, 6.804, -11.354], [-0.145, 11.034, -11.269], [-4.069, 6.792, -11.322], [-1.975, 3.479, -10.48], [2.165, 7.715, -10.125], [-1.995, 7.55, -10.118], [1.987, 3.294, -10.151], [-2.073, 4.188, -7.927], [2.046, 4.242, -7.785], [2.072, 6.798, -7.784], [-2.077, 6.72, -7.738], [-0.044, 3.384, -6.623], [0.004, 0.833, -6.592], [0.014, 10.196, -6.662], [-0.005, 7.641, -6.582], [0.0, 0.003, -4.214], [0.0, 11.004, -4.214], [0.0, 6.781, -4.214], [0.0, 4.226, -4.214], [2.085, 3.392, -3.01], [-2.085, 7.615, -3.01], [-2.085, 3.392, -3.01], [2.085, 7.615, -3.01], [-2.085, 6.781, -0.602], [-2.085, 4.226, -0.602], [2.085, 6.781, -0.602], [2.085, 4.226, -0.602], [0.0, 10.169, 0.602], [0.0, 7.615, 0.602], [0.0, 3.392, 0.602], [0.0, 0.837, 0.602], [0.0, 6.781, 3.01], [0.0, 4.226, 3.01], [0.0, 0.003, 3.01], [0.0, 11.004, 3.01], [-2.085, 3.392, 4.214], [2.085, 7.615, 4.214], [2.085, 3.392, 4.214], [-2.085, 7.615, 4.214], [2.086, 6.711, 6.587], [2.085, 4.162, 6.682], [-2.086, 6.757, 6.598], [-2.085, 4.208, 6.618], [-0.01, 0.788, 7.77], [0.01, 7.568, 7.765], [-0.038, 3.331, 7.854], [0.038, 10.112, 7.854], [-0.048, 6.753, 10.184], [-4.127, 6.752, 10.193], [-0.212, 4.194, 10.292], [0.207, 10.971, 10.293], [2.08, 7.877, 11.08], [-2.086, 7.813, 11.154], [-2.087, 3.437, 11.576], [2.079, 3.627, 11.598], [2.083, 7.827, 13.459], [-2.081, 7.85, 13.491], [-0.027, 11.394, 13.576], [0.03, 4.624, 13.594], [-2.083, 3.487, 14.081], [2.088, 3.475, 14.316], [-0.002, 0.085, 14.46], [0.006, 6.87, 14.478], [-0.024, 2.409, 15.243], [0.03, 9.195, 15.256], [-2.084, 5.773, 15.322], [2.087, 5.795, 15.365], [2.093, 3.414, 16.862], [-0.0, 6.841, 16.986], [0.006, 0.039, 16.97], [-2.078, 3.426, 16.792], [-0.002, 2.38, 17.808], [-2.084, 5.712, 17.885], [2.09, 5.723, 17.915], [0.018, 9.185, 17.844], [0.003, 11.483, 18.89], [2.09, 8.085, 18.792], [-2.075, 8.074, 18.809], [0.001, 4.683, 18.841], [0.02, 2.333, 20.421], [-2.092, 5.755, 20.484], [2.093, 5.73, 20.493], [0.008, 9.128, 20.449], [2.096, 8.072, 21.35], [-0.01, 11.44, 21.487], [0.006, 4.64, 21.387], [-2.076, 8.087, 21.386], [2.067, 3.606, 22.442], [0.009, 6.964, 22.33], [0.019, 0.225, 22.383], [-2.075, 3.603, 22.375]]}}], "notes_on_the_results": {"notes": ["in cell 1 the two interfaces together are rich in the semiconductor's anions, as the search could choose among a face's endings and add atoms; a real contact with fewer to draw on could have another barrier", "at electron barriers under 0.18 eV the Fermi level is inside r²SCAN's own conduction band, whose electrons may hold the barrier up", "the search could add or remove atoms at the chemical potentials given, as if from a reservoir, and the interface energy includes what that gained; had the two crystals been their only source, with pure elements left over, the same cells would give 1.15 J/m², or less if those elements reacted in turn", "the calculated gap is 0.2 to 0.4 eV narrower than the measured one"]}, "run_times": ["structure search with the learned potential PET-MAD (107 atoms): 792 s on 16 vCPUs (AMD EPYC).", "r²SCAN relaxation in our DFT code (107 atoms): 92 s on 16 vCPUs (AMD EPYC).", "r²SCAN single point in our DFT code (107 atoms): 389 s on 16 vCPUs (AMD EPYC)."]}